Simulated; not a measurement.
{"formula": "K4Cu2SbAs", "space_group": "Amm2", "property": "effective masses", "method": {"name": "r²SCAN+rVV10 without spin–orbit coupling or phonons, as the bare bands' conductivity masses, averaged over each edge's carriers at 300 K", "program": "The DFT code and BoltzTraP2 26.3.1", "known_error": "In our tests against HSE06 with spin–orbit coupling, r²SCAN's mean masses were 8% off for the electrons of 12 semiconductors and 13% off for the holes of nine, which were mostly too light."}, "notes": ["A carrier's mass is the harmonic mean over directions.", "The distance to the next band is the least at one k-point, among the states within 0.1 eV of the edge.", "Spin–orbit coupling on its heavy atoms can change the masses markedly.", "Coordinates of k are in the reciprocal axes of the conventional cell.", "The remaining notes are on the crystal's structure and ground state.", "The gap in r²SCAN+rVV10 is typically 20 to 30% too narrow, by our tests."], "caution": "Some of these results are doubtful; see the notes after them.", "values": {"electron_mass_mₑ": 0.43, "electron_masses_by_direction_mₑ": {"along a": 0.23, "along c": 0.74, "along b": 0.78}, "electron_density_of_states_mass_mₑ": 0.48, "effective_density_of_conduction_states_at_300_K_per_cm3": 8.4e+18, "conduction_bottom_at": "Γ", "distance_to_the_next_conduction_band_eV": 0.37, "hole_mass_mₑ": 1.4, "hole_masses_by_direction_mₑ": {"along c": 0.99, "along a": 1.2, "along b": 5.0}, "hole_density_of_states_mass_mₑ": 3.2, "effective_density_of_valence_states_at_300_K_per_cm3": 1.4e+20, "valence_top_at": "zone-boundary point k = (0, 1, 0)", "distance_to_the_next_valence_band_eV": 0.24}, "structure": {"cell": {"a": 6.077, "b": 10.22, "c": 7.599}, "sites": [["K", "4d", 0, 0.1609, 0], ["K", "4e", 0.5, 0.1741, 0.3082], ["Cu", "4c", 0.2832, 0, 0.6721], ["Sb", "2a", 0, 0, 0.4326], ["As", "2b", 0.5, 0, 0.9217]], "relaxed_in": "r²SCAN+rVV10", "starting_structure": "a calculated one from the Open Quantum Materials Database"}, "ground_state": {"method": "r²SCAN+rVV10", "program": "dft", "energy_above_hull_meV_per_atom": 12, "magnetic_order": "none"}, "notes_on_the_results": {"notes": ["HSE06 puts the valence top at zone-boundary point k = (0.5, 0.5, 0.5), so the holes' masses may differ from these."]}, "run_times": {"this_property": ["r²SCAN+rVV10 single point with band energies (8 atoms, 36 k-points, bands at 48 k-points): 18 s on 4 vCPUs (Intel Xeon).", "r²SCAN+rVV10 single point with band energies, 5 runs (8 atoms, 36 k-points): from 7 s (bands at 257 k-points) to 38 s (bands at 320 k-points) on 16 vCPUs, summing to 1.7 min.", "BoltzTraP2, band interpolation and Boltzmann transport (8 atoms, 5 bands, 765 irreducible k-points): 32 s on 4 vCPUs (AMD EPYC).", "Together these used 31 vCPU-minutes."]}}